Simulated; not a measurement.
{"formula": "Sc2Co2Ga3", "space_group": "C2/m", "property": "Bader charges", "method": {"name": "r²SCAN, with Bader's analysis of the density", "program": "our DFT code", "known_error": "In our tests on over 100 crystals, our DFT code's and VASP's mean charges of an element differed by 0.01 e in the median, and by about 0.3 e at most, in perchlorates, where our DFT code's match a calculation with all the electrons."}, "notes": ["Sites are numbered by element in the order of the structure's list, and are given only where an element's atoms differ by 0.05 e or more.", "A Bader charge is not an oxidation state: in a salt it's usually smaller, and in an alloy it also counts how the atoms share the space.", "Our own script averages the atoms' charges, and gives any maximum of the density on a bond between two like atoms of a non-metal or metalloid to those atoms.", "Electrons between the atoms, as in an electride, count as an atom's unless the density has a maximum there.", "The remaining notes are on the crystal's structure and ground state.", "r²SCAN puts the magnetic metals Cr, Fe and Co too low in energy beside many of their compounds, so one that has been made can seem unstable, most of all where that element is among its competing phases."], "caution": "The crystal's structure or ground state is in some doubt; see the notes after the results.", "structure": {"cell": {"a": 9.192, "b": 3.926, "c": 6.482, "beta": 113.11}, "sites": [["Sc", "4i", 0.3511, 0, 0.2191], ["Co", "4i", 0.3672, 0, 0.8033], ["Ga", "2a", 0, 0, 0], ["Ga", "4i", 0.1339, 0, 0.4499]], "relaxed_in": "r²SCAN", "starting_structure": "a calculated one from the Alexandria database"}, "values": {"mean_charges_e": {"Sc": 1.52, "Co": -1.01, "Ga": -0.34}, "charges_of_unlike_sites_e": {"Ga1": -0.26, "Ga2": -0.39}, "mean_basin_volumes_Å3": {"Sc": 11.3, "Co": 16.8, "Ga": 17.1}}, "ground_state": {"method": "r²SCAN", "program": "our DFT code", "energy_above_hull_meV_per_atom": 54, "magnetic_order": "antiferromagnetic"}, "notes_on_the_results": {"notes": ["The remaining notes are on the crystal's structure and ground state.", "DFT often gives a metal weak moments that the real one lacks, so this one's may not be real."]}, "run_times": {"this_property": ["Our DFT code, r²SCAN single point with Bader charges (7 atoms, 864 k-points, spin-polarised): 94 s on 16 vCPUs (AMD EPYC)."]}}